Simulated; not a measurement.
{"formula": "MnSiF6", "space_group": "R-3", "property": "lattice thermal conductivity", "of": {"temperature_K": 600}, "method": {"name": "the phonons' Boltzmann equation with three-phonon, four-phonon and isotope scattering but none by spins, and wave-like tunnelling between branches, on forces from r²SCAN+U", "program": "The DFT code, phono3py 4.13 and FourPhonon 1.3, with our own scripts for the force constants", "known_error": "In our tests near 300 K, some in PBEsol, crystals that were too anharmonic for this method or had imaginary modes came out at 0.3 to 4 times the measured value."}, "notes": ["The crystal is taken as perfectly ordered, and any mixing of its elements on one kind of site, as in a solid solution, would usually lower the conductivity, and greatly if their masses differ widely.", "The forces are those of the antiferromagnetic state that was calculated, at 0 K. Heat that the spins carry is left out, and so is their scattering of phonons. That scattering would lower the lattice's part, above all where the spins are disordered. In our test at 300 K, MnF₂, MnO and MnTe, and NiO and Fe₂O₃ with a U, came out at 0.7 to 1.4 times their measured conductivities, but Cr₂O₃ at 3.4 times.", "Wavevectors q are in the reciprocal axes of the conventional cell.", "The remaining notes are on the crystal's structure and ground state.", "In our tests on five chlorides and bromides, the gap in r²SCAN with a U was up to 1.5 eV too narrow. We have tested no fluoride, whose gap may be several eV too narrow.", "r²SCAN+U can choose the wrong magnetic order, or give one to a crystal that really has none."], "caution": "Some of these results are doubtful; see the notes after them.", "values": {"conductivity_W_per_m_K": null}, "structure": {"cell": {"a": 4.994, "c": 13.263}, "sites": [["Mn", "3a", 0, 0, 0], ["Si", "3b", 0, 0, 0.5], ["F", "18f", 0.0429, 0.4062, 0.2404]], "relaxed_in": "r²SCAN+U (U = 1.7 eV on Mn)", "starting_structure": "a calculated one, made by putting other elements into a structure from the Materials Project or the Crystallography Open Database and relaxing it with the learned potential PET-OMat"}, "ground_state": {"method": "r²SCAN+U", "program": "dft", "energy_above_hull_meV_per_atom": 0, "magnetic_order": "antiferromagnetic", "kind_of_order_is_decided_in_this_method": false}, "notes_on_the_results": {"notes": ["The conductivity isn't settled, since at 600 K the calculated widths of its phonons are on average 8.4% of their frequencies, and we trust this perturbation theory only up to 8%. Without four-phonon scattering, whose calculated rates are unsure once they are so high, the mean width would be 4.4%. The fitted force constants give no imaginary phonon.", "The solution itself came to 1.65 W/(m K), as a mean over directions. That and the figures below may be far off, and count as no values. In our tests, crystals that were too anharmonic mostly came out at 0.4 to 0.9 times their measured conductivities, but CuI at 4 times. The force constants were fitted to the forces in 84 randomly displaced supercells, with Born charges found by perturbation theory with PBEsol+U, on the crystal as relaxed in that, with a U of 3.9 eV on Mn.", "By direction, the solution came to 1.51 W/(m K) in the plane of a and b, and 1.91 along c.", "The heat capacity is 3.20 MJ/(m³ K). In displacements as large as classical thermal motion's, the cubic forces are 21% of the harmonic ones. The strongest bonds set that figure, which says little of a loosely held atom. Over all the modes, most of which carry little heat, the phonons' widths are on average 8.4% of their frequencies, and would be 4.4% without four-phonon scattering. Four-phonon collisions make 38% of the scattering of those that carry the heat.", "Half of the heat is carried by phonons below 50 cm⁻¹, and nine tenths below 501, in a spectrum that reaches 841 and whose widest gap runs from 567 to 682. Half is carried by free paths of over 6.7 nm, in modes that hold 0.77% of the heat capacity. Half is carried by phonons that are faster than 3.1 km/s, and half by those that live longer than 2.0 ps. These medians follow whichever modes still carry the heat, so more scattering can raise them.", "By frequency, in steps of 100 cm⁻¹ from zero, the shares of the heat are 77, 7, 4, 1, 1, 3, 0 and 5%, with 1% above 800. By branch, counted from the lowest at each wavevector, the first 6 carry 36, 30, 11, 1, 3 and 3%, and the other 18 together 17%.", "These are the 8 modes with the largest shares of the heat on this mesh of 1,089 wavevectors, each with its number of equivalent wavevectors, its frequency, speed and lifetime, and their joint share: branch 1 at q = (1/11, 0, 0), ×6, 17 cm⁻¹, 3.9 km/s, 17 ps, 8.6%; branch 2 at q = (1/11, 0, 0), ×6, 24 cm⁻¹, 4.9 km/s, 9.9 ps, 7.7%; branch 2 at q = (0, 1/11, 1/3), ×6, 30 cm⁻¹, 4.2 km/s, 5.5 ps, 3.2%; branch 3 at q = (1/11, 0, 0), ×6, 32 cm⁻¹, 5.4 km/s, 3.3 ps, 3.1%; branch 1 at q = (0, 1/11, 1/3), ×6, 23 cm⁻¹, 2.7 km/s, 10 ps, 2.4%; branch 1 at q = (1/11, 1/11, 0), ×6, 25 cm⁻¹, 2.8 km/s, 11 ps, 2.2%; branch 1 at q = (1/11, 0, 1/3), ×6, 22 cm⁻¹, 2.0 km/s, 13 ps, 1.7%; branch 2 at q = (1/11, 1/11, 1/3), ×6, 36 cm⁻¹, 3.7 km/s, 4.1 ps, 1.5%. The modes nearest Γ also stand for the longer waves that the mesh misses, so their shares, and those of the lowest frequencies, depend on the mesh. The four-phonon rates are sampled at random, so the lifetime and share of a mode that is scattered mostly that way can be far off.", "It would be 60% higher without four-phonon scattering, the same with one isotope of each element, and the same by relaxation times. Tunnelling between modes gives 28% of it, or 0.47 W/(m K), which is left out of the shares of the heat above. Our own correction for the longest sound waves, which phono3py's mesh samples poorly, gives 9% of the conductivity. In grains of 100 nm, whose walls scatter every phonon, it is 1.49 W/(m K), or 90% as much. That includes 0.47 W/(m K) of tunnelling, which was calculated again with the walls' scattering added to the modes' widths. Of the heat in those grains, tunnelling aside, half is carried below 56 cm⁻¹ and nine tenths below 523, and the lowest three branches carry 73%. With tunnelling, the conductivity within such a grain is 1.38 W/(m K) along a, 1.38 along b and 1.72 along c. Tunnelling isn't calculated again for the mean values without four-phonon scattering and with one isotope of each element, but is held at 0.47 W/(m K).", "By the fitted force constants, the lowest optical mode at Γ is 113 cm⁻¹, with 100% of its kinetic energy on F; and the lowest mode of the waves that double the cell, at q = (0, 1/2, 1), is 61 cm⁻¹, moving the atoms mostly perpendicular to c, with 53% of its kinetic energy on F, 32% on Mn and 15% on Si. A mode can be low because its atoms are heavy, so these shares needn't show which atom is held most loosely.", "At 600 K its phonons are strongly damped. Heat then also shifts their frequencies, which is left out, and can change the value by a third or more.", "A separate calculation of its harmonic spectrum, by frozen waves, found no imaginary mode at its own wavevectors.", "The remaining notes are on the crystal's structure and ground state.", "The magnetic order is undecided, since the lowest states are too close to rank with confidence.", "The gap depends on the order: in r²SCAN+U and on the same k-points, another state, with a net moment of 5.0 μB per formula unit, has a gap that is 0.37 eV narrower."]}, "run_times": {"this_property": ["Drawing of randomly displaced supercells: 3 s on 4 vCPUs (AMD EPYC).", "r²SCAN+U single point, 88 runs (spin-polarised): from 10 s (48 atoms, 6 k-points) to 30 s (80 atoms, 2×2×2 k-mesh) on 16 vCPUs (AMD EPYC), summing to 22 min.", "PBEsol+U single point (16 atoms, 49 k-points, spin-polarised): 7 s on 4 vCPUs (AMD EPYC).", "PBEsol+U single point (16 atoms, 242 k-points, spin-polarised): 7 s on 16 vCPUs (AMD EPYC).", "PBEsol+U relaxation (16 atoms, 49 k-points, spin-polarised, 8 steps): 15 s on 4 vCPUs (AMD EPYC).", "PBEsol+U single point with band energies, 2 runs (16 atoms, 242 k-points, spin-polarised): 7 s (bands at 20 k-points) and 8 s (bands at 46 k-points) on 16 vCPUs (AMD EPYC).", "PBEsol+U DFPT permittivity and Born charges with their ground state (16 atoms, 49 k-points, further k-points of its own for the field's response, spin-polarised): 14 s on 16 vCPUs (AMD EPYC).", "phono3py and FourPhonon, phonon Boltzmann transport with three-phonon scattering and randomly sampled four-phonon processes, after a fit of force constants to given forces (8 atoms, 1,089 three-phonon q-points): 3.2 min on 16 vCPUs (AMD EPYC).", "Together these used 7.0 vCPU-hours."]}}